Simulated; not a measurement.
{"material": "amorphous SiO₂/largely crystalline HfO₂ with an oxide layer of 75% La and 25% Dy", "family": "dipole layers between amorphous silica and largely crystalline hafnia", "design": {"dopant": "La", "codopant": "Dy", "share": 25}, "added_cations_1e14_per_cm2": {"Dy": 1.81, "La": 5.44}, "method": "Learned potentials made this structure. NEP89 quenched the two films, and PET-MAD relaxed them, and then, with every mass set to 25 u, melted the middle of the stack at 5000 K, held it at 3200 K for 4.5 ps, cooled it to 1400 K in 9 ps and then to 100 K, and relaxed it. r²SCAN in our DFT code at 500 eV (PAW, Γ point, dipole correction) then relaxed it for up to 12 steps, towards 0.12 eV/Å. Atoms tagged 0 stayed where the potentials put them, and those tagged 2 moved as one body. The undoped stacks' and crystalline oxides' values were calculated beforehand in our DFT code, with the same PAW files. A threshold shift is the vacuum step of a blank, which is the same stack with a layer of HfO₂, less this stack's. The learned potential is poor for open 4f shells, so it melted Y in place of Dy, and only the DFT relaxation tells the two apart. There Dy is trivalent, with its 4f electrons held in the core, so their levels are left out of the gap.", "check_against_measurements": "This method missed its check: for six elements, differences between mean shifts were 0.32 V off, where 0.25 was allowed and predicting no change gives 0.44. That supports a large change's direction, and not its size. The other quantities are unchecked. Measured with Dy alone, in other stacks: about −0.25 V from a 1 nm cap, of which an unknown share reached the interface (Van Elshocht et al., Journal of Vacuum Science and Technology B 27, 209, 2009).", "limits": "There is no silicon channel, gate metal or fixed charge, and the layer was put at the interface by hand. The potentials have no explicit long-range electrostatics. PET-MAD's energies favour large dipoles more than r²SCAN's do, so it probably exaggerates differences between layers. The slab's free faces can set its gap. The melt's height is fixed by an assumed volume for each oxide, which the added thickness mostly repeats.", "note": "This is one small glass. Its step scatters from glass to glass by 0.6 to 1.2 V, depending on the layer, so only the mean of many is a prediction. A state's shares are as our DFT code divides it among the atoms, and another division would give other shares.", "caution": "Some of these results are doubtful; see the notes after them.", "zero_of_the_shifts": "The blank only adds HfO₂ to HfO₂, which should shift nothing, yet its vacuum step lies 0.26 ± 0.05 V from that of the stack with no layer, for an unknown cause. So the zero of these shifts is unsure by about that much, and those from the blank were mostly more negative than the measured ones.", "threshold_shift_of_all_cells_V": {"mean": -0.62, "standard_error": 0.06, "cells": 127, "mean_from_the_stack_with_no_layer": -0.359}, "r2SCAN": {"vacuum_step_hafnia_less_silica_eV": -1.161, "slab_gap_eV": 3.729, "highest_filled_state_shares": {"Si": 0.0, "O": 0.95, "Hf": 0.04, "La": 0.01, "Dy": 0.0}, "lowest_empty_state_shares": {"Si": 0.0, "O": 0.4, "Hf": 0.32, "La": 0.28, "Dy": 0.0}, "threshold_shift_V": -0.861, "largest_force_left_eV_per_angstrom": 0.05, "dopants": {"Dy": {"effective_coordination_number": 4.84, "oxygen_bond_angstrom": 2.205, "share_of_its_oxygens_on_Si": 0.7, "share_of_its_oxygens_on_Hf": 0.5}, "La": {"effective_coordination_number": 5.86, "oxygen_bond_angstrom": 2.44, "share_of_its_oxygens_on_Si": 0.46, "share_of_its_oxygens_on_Hf": 0.71}}, "Si_O_Si_bridges": 37, "oxygens_on_one_Si": 22, "O_O_bonds": 0}, "structure_from_the_learned_potentials": {"cell_angstrom": [10.5, 10.5, 30.0], "elements": "Si O Si O Si O Si Si O O O Si O Si O O O Si O O O O Si O Si O O O O Si O O O O O O Si Si Si Si Si O O O O O Si O O O O O O O O O Si O O O Si Si O O O Si O Si O O Si Si O O Hf Hf O O Hf O Hf O O O O Hf Hf O Hf O Hf O O Hf O O O O O Hf O Hf O O O O Hf O O O O Hf O O Hf O O Hf Hf O O Hf O Hf Hf O Hf O O O Hf O O O Hf O O O O O O Hf Hf O O O La O O O O O Dy La La La Dy O O La O La O O", "tags": "01010000111111011111110110011001001011101000011110000010000101001101001012122112212112211222111221112121111122121111221112221212122122122212122211111111111111111111", "positions_angstrom": [[3.743, 9.258, 7.496], [4.9, 2.594, 16.131], [0.996, 9.025, 6.654], [3.429, 1.173, 11.675], [5.669, 6.847, 7.662], [3.729, 0.395, 7.709], [1.188, 6.043, 6.335], [9.689, 3.949, 6.103], [7.219, 3.056, 14.825], [0.755, 6.3, 16.756], [10.247, 3.305, 12.652], [8.742, 1.073, 9.498], [1.21, 7.662, 10.523], [10.364, 3.074, 11.068], [6.398, 7.084, 9.087], [5.956, 0.669, 14.462], [0.862, 0.615, 12.7], [5.693, 9.767, 15.288], [10.489, 4.454, 10.185], [8.657, 10.076, 10.07], [7.099, 1.331, 16.745], [3.365, 4.855, 16.582], [3.985, 4.706, 6.456], [7.303, 5.523, 13.476], [10.269, 9.959, 13.188], [5.349, 4.508, 5.53], [6.988, 3.467, 7.364], [9.018, 2.202, 10.615], [0.434, 8.517, 12.985], [10.188, 5.199, 8.769], [9.614, 4.097, 7.731], [8.766, 9.84, 12.574], [8.946, 6.193, 9.053], [3.477, 3.138, 6.695], [1.319, 6.153, 12.749], [4.702, 2.614, 8.776], [6.259, 1.954, 15.434], [6.378, 5.187, 12.186], [1.876, 0.933, 11.388], [4.295, 1.884, 7.392], [4.607, 3.93, 17.081], [2.595, 9.152, 6.346], [4.532, 5.652, 7.706], [8.241, 4.316, 5.398], [0.747, 9.041, 8.265], [1.21, 2.244, 10.711], [1.529, 7.596, 12.149], [8.078, 7.736, 11.04], [7.046, 9.05, 15.851], [8.18, 1.117, 6.36], [0.695, 7.567, 5.988], [9.844, 1.242, 8.369], [0.072, 10.287, 6.166], [0.232, 5.026, 5.517], [1.654, 10.206, 10.377], [2.716, 5.594, 5.931], [6.854, 4.629, 6.212], [5.634, 1.477, 6.579], [7.288, 1.22, 8.77], [5.357, 6.507, 12.144], [9.772, 1.103, 6.718], [7.917, 9.328, 11.292], [5.046, 8.304, 7.159], [3.22, 8.6, 8.889], [7.314, 5.274, 10.832], [7.685, 6.573, 9.96], [6.85, 6.189, 6.722], [1.716, 8.843, 9.536], [0.929, 5.877, 7.946], [10.278, 2.436, 5.919], [9.696, 6.702, 16.984], [7.044, 1.832, 7.274], [9.454, 1.454, 20.92], [3.069, 3.057, 22.589], [2.869, 6.934, 16.987], [1.82, 6.549, 24.176], [5.923, 4.803, 24.599], [9.87, 1.752, 16.707], [2.923, 9.89, 20.475], [0.674, 4.8, 24.602], [1.821, 3.051, 24.176], [4.358, 3.283, 18.59], [8.318, 3.05, 22.59], [4.406, 4.83, 20.971], [8.762, 6.311, 15.712], [9.732, 8.299, 23.072], [7.07, 3.051, 24.176], [9.981, 0.027, 14.68], [0.041, 1.365, 18.944], [0.676, 8.3, 24.596], [4.483, 8.303, 23.071], [5.598, 10.053, 22.786], [7.276, 5.09, 20.077], [3.269, 3.218, 20.408], [1.686, 2.516, 19.127], [0.676, 1.301, 24.599], [8.317, 6.554, 22.589], [0.614, 10.303, 17.615], [10.411, 3.854, 15.335], [7.909, 10.23, 20.511], [3.117, 4.804, 24.548], [8.918, 6.307, 20.262], [0.346, 6.548, 22.786], [9.041, 5.742, 18.172], [9.011, 10.37, 18.872], [6.413, 9.384, 19.636], [0.313, 8.808, 19.203], [1.488, 8.41, 20.962], [0.348, 3.051, 22.785], [3.067, 10.05, 22.588], [9.523, 8.202, 17.519], [9.733, 4.799, 23.073], [9.649, 4.676, 21.017], [9.294, 3.072, 18.866], [4.915, 8.364, 12.285], [2.555, 8.436, 15.737], [8.368, 1.305, 24.547], [1.819, 10.05, 24.173], [0.403, 1.934, 14.999], [1.038, 0.051, 20.105], [4.635, 10.149, 16.426], [9.733, 1.302, 23.072], [5.925, 1.301, 24.601], [7.069, 6.552, 24.175], [8.154, 3.165, 20.521], [3.118, 8.301, 24.546], [2.289, 6.608, 20.68], [3.117, 1.303, 24.541], [4.057, 8.122, 20.829], [8.364, 4.802, 24.544], [4.483, 4.802, 23.072], [2.035, 1.242, 15.689], [8.368, 8.302, 24.548], [8.317, 10.053, 22.59], [2.52, 10.079, 16.82], [5.597, 3.052, 22.787], [3.068, 6.552, 22.589], [5.926, 8.304, 24.598], [5.214, 8.611, 14.199], [0.344, 10.05, 22.786], [6.035, 4.765, 17.08], [4.485, 1.301, 23.07], [7.071, 10.052, 24.177], [5.596, 6.553, 22.784], [3.117, 6.11, 18.921], [5.596, 3.796, 12.028], [5.444, 0.864, 18.504], [3.98, 1.281, 20.908], [4.86, 7.243, 17.17], [9.144, 8.356, 20.707], [1.799, 4.619, 20.639], [6.318, 9.638, 11.461], [5.108, 2.166, 10.788], [8.368, 3.682, 16.714], [0.923, 4.573, 18.476], [6.371, 6.647, 15.487], [8.851, 10.192, 16.63], [6.938, 1.596, 20.228], [0.382, 6.659, 19.62], [9.871, 5.358, 13.639], [3.362, 0.098, 18.627], [5.378, 6.552, 19.417], [2.132, 8.394, 18.322], [2.988, 8.329, 12.223]]}, "structure_after_r2SCAN": {"cell_angstrom": [10.5, 10.5, 30.0], "elements": "Si O Si O Si O Si Si O O O Si O Si O O O Si O O O O Si O Si O O O O Si O O O O O O Si Si Si Si Si O O O O O Si O O O O O O O O O Si O O O Si Si O O O Si O Si O O Si Si O O Hf Hf O O Hf O Hf O O O O Hf Hf O Hf O Hf O O Hf O O O O O Hf O Hf O O O O Hf O O O O Hf O O Hf O O Hf Hf O O Hf O Hf Hf O Hf O O O Hf O O O Hf O O O O O O Hf Hf O O O La O O O O O Dy La La La Dy O O La O La O O", "tags": "01010000111111011111110110011001001011101000011110000010000101001101001012122112212112211222111221112121111122121111221112221212122122122212122211111111111111111111", "positions_angstrom": [[3.743, 9.258, 7.496], [5.246, 2.582, 15.994], [0.996, 9.025, 6.654], [3.471, 1.164, 11.595], [5.669, 6.847, 7.662], [3.729, 0.395, 7.709], [1.188, 6.043, 6.335], [9.689, 3.949, 6.103], [7.62, 2.982, 14.752], [1.062, 6.23, 16.658], [10.34, 3.235, 12.595], [8.742, 1.064, 9.492], [1.255, 7.619, 10.496], [10.406, 3.041, 11.013], [6.398, 7.084, 9.087], [6.285, 0.64, 14.359], [0.934, 0.614, 12.66], [5.978, 9.746, 15.179], [10.506, 4.446, 10.171], [8.671, 10.058, 10.028], [7.397, 1.273, 16.676], [3.707, 4.807, 16.465], [3.985, 4.706, 6.456], [7.364, 5.498, 13.422], [10.345, 9.942, 13.133], [5.349, 4.508, 5.53], [6.988, 3.467, 7.364], [9.038, 2.189, 10.602], [0.498, 8.499, 12.918], [10.188, 5.199, 8.769], [9.614, 4.097, 7.731], [8.834, 9.842, 12.529], [8.946, 6.193, 9.053], [3.477, 3.138, 6.695], [1.408, 6.119, 12.703], [4.702, 2.614, 8.776], [6.608, 1.912, 15.341], [6.411, 5.161, 12.157], [1.916, 0.927, 11.329], [4.295, 1.884, 7.392], [4.934, 3.876, 16.983], [2.595, 9.152, 6.346], [4.532, 5.652, 7.706], [8.241, 4.316, 5.398], [0.747, 9.041, 8.265], [1.238, 2.211, 10.614], [1.603, 7.568, 12.117], [8.086, 7.733, 11.032], [7.315, 9.016, 15.759], [8.18, 1.117, 6.36], [0.695, 7.567, 5.988], [9.844, 1.242, 8.369], [0.072, 10.287, 6.166], [0.232, 5.026, 5.517], [1.652, 10.176, 10.366], [2.716, 5.594, 5.931], [6.854, 4.629, 6.212], [5.634, 1.477, 6.579], [7.288, 1.22, 8.77], [5.402, 6.488, 12.08], [9.772, 1.103, 6.718], [7.949, 9.33, 11.271], [5.046, 8.304, 7.159], [3.22, 8.6, 8.889], [7.337, 5.248, 10.797], [7.685, 6.569, 9.958], [6.85, 6.189, 6.722], [1.721, 8.82, 9.529], [0.929, 5.877, 7.946], [10.278, 2.436, 5.919], [10.007, 6.626, 16.907], [7.044, 1.832, 7.274], [9.804, 1.372, 20.849], [3.414, 2.963, 22.509], [3.16, 6.868, 16.902], [2.165, 6.455, 24.095], [6.269, 4.71, 24.519], [10.161, 1.654, 16.675], [3.253, 9.787, 20.399], [1.019, 4.706, 24.522], [2.166, 2.957, 24.095], [4.674, 3.211, 18.481], [8.664, 2.957, 22.51], [4.742, 4.737, 20.88], [9.038, 6.264, 15.647], [10.077, 8.205, 22.991], [7.416, 2.958, 24.096], [10.123, -0.027, 14.64], [0.384, 1.276, 18.874], [1.021, 8.206, 24.516], [4.828, 8.209, 22.991], [5.943, 9.959, 22.706], [7.626, 4.991, 19.983], [3.593, 3.127, 20.325], [2.03, 2.429, 19.04], [1.021, 1.208, 24.518], [8.663, 6.46, 22.509], [0.928, 10.215, 17.543], [10.666, 3.769, 15.286], [8.236, 10.141, 20.435], [3.462, 4.711, 24.467], [9.263, 6.213, 20.19], [0.691, 6.454, 22.706], [9.396, 5.643, 18.092], [9.358, 10.282, 18.821], [6.754, 9.317, 19.531], [0.637, 8.721, 19.13], [1.823, 8.318, 20.891], [0.694, 2.958, 22.705], [3.412, 9.957, 22.508], [9.825, 8.118, 17.46], [10.078, 4.706, 22.992], [9.985, 4.585, 20.943], [9.655, 2.992, 18.812], [4.981, 8.34, 12.241], [2.84, 8.366, 15.642], [8.713, 1.211, 24.467], [2.164, 9.956, 24.092], [0.633, 1.842, 14.946], [1.383, -0.046, 20.027], [4.913, 10.145, 16.302], [10.078, 1.208, 22.992], [6.27, 1.208, 24.521], [7.414, 6.458, 24.094], [8.502, 3.077, 20.454], [3.463, 8.208, 24.466], [2.621, 6.512, 20.608], [3.462, 1.209, 24.46], [4.393, 8.014, 20.741], [8.71, 4.709, 24.464], [4.828, 4.709, 22.992], [2.278, 1.15, 15.591], [8.713, 8.208, 24.467], [8.662, 9.959, 22.51], [2.821, 10.004, 16.73], [5.942, 2.958, 22.707], [3.413, 6.458, 22.509], [6.271, 8.21, 24.518], [5.452, 8.593, 14.11], [0.689, 9.957, 22.706], [6.354, 4.725, 17.04], [4.83, 1.208, 22.99], [7.416, 9.958, 24.096], [5.942, 6.46, 22.704], [3.4, 6.0, 18.822], [5.629, 3.768, 12.018], [5.746, 0.791, 18.435], [4.32, 1.19, 20.816], [5.142, 7.203, 17.107], [9.471, 8.265, 20.631], [2.135, 4.522, 20.586], [6.351, 9.655, 11.419], [5.182, 2.131, 10.773], [8.675, 3.606, 16.701], [1.255, 4.496, 18.395], [6.639, 6.628, 15.44], [9.117, 10.111, 16.612], [7.291, 1.509, 20.135], [0.717, 6.564, 19.566], [10.005, 5.25, 13.595], [3.683, -0.017, 18.546], [5.69, 6.421, 19.316], [2.441, 8.304, 18.236], [3.053, 8.315, 12.196]]}, "notes_on_the_results": {"known_limit": "Where our DFT code holds a lanthanide's 4f shell in the core, it uses pslibrary's PAW files with an added f projector. That projector was set by agreement with VASP, so a repeat in VASP isn't wholly independent. "}, "run_times": ["melt and quench of 2 cells with the learned potential PET-MAD, 64 runs (164 atoms): 2,838 to 6,521 s each on 4 vCPUs (AMD EPYC, Intel Xeon).", "r²SCAN relaxation in our DFT code, 127 runs (164 atoms): 148 to 838 s each on 16 vCPUs (AMD EPYC, Intel Xeon).", "HSE06 single point in our DFT code, 4 runs (164 atoms): 502 to 893 s each on 16 vCPUs (AMD EPYC, Intel Xeon)."]}